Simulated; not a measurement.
{"material": "amorphous SiO₂/largely crystalline HfO₂ with an oxide layer of 50% In and 50% Mo", "family": "dipole layers between amorphous silica and largely crystalline hafnia", "design": {"dopant": "Mo", "codopant": "In", "share": 50}, "added_cations_1e14_per_cm2": {"In": 3.63, "Mo": 3.63}, "method": "Learned potentials made this structure. NEP89 quenched the two films, and PET-MAD relaxed them, and then, with every mass set to 25 u, melted the middle of the stack at 5000 K, held it at 3200 K for 4.5 ps, cooled it to 1400 K in 9 ps and then to 100 K, and relaxed it. r²SCAN at 500 eV (PAW, Γ point, dipole correction) then relaxed it for up to 12 steps, towards 0.12 eV/Å. Atoms tagged 0 stayed where the potentials put them, and those tagged 2 moved as one body. The undoped stacks' and crystalline oxides' values were calculated beforehand in the DFT code, with the same PAW files. A threshold shift is the vacuum step of a blank, which is the same stack with a layer of HfO₂, less this stack's.", "check_against_measurements": "This method missed its check: for six elements, differences between mean shifts were 0.32 V off, where 0.25 was allowed and predicting no change gives 0.44. That supports a large change's direction, and not its size. The other quantities are unchecked. No measured shift was compared for In. No measured shift was compared for Mo.", "limits": "There is no silicon channel, gate metal or fixed charge, and the layer was put at the interface by hand. The potentials have no explicit long-range electrostatics. PET-MAD's energies favour large dipoles more than r²SCAN's do, so it probably exaggerates differences between layers. The slab's free faces can set its gap. The melt's height is fixed by an assumed volume for each oxide, which the added thickness mostly repeats.", "note": "This is one small glass. Its step scatters from glass to glass by 0.6 to 1.2 V, depending on the layer, so only the mean of many is a prediction. A state's shares are as the DFT code divides it among the atoms, and another division would give other shares.", "zero_of_the_shifts": "The blank only adds HfO₂ to HfO₂, which should shift nothing, yet its vacuum step lies 0.26 ± 0.05 V from that of the stack with no layer, for an unknown cause. So the zero of these shifts is unsure by about that much, and those from the blank were mostly more negative than the measured ones. This layer's mean shift is negative from the blank and positive from the stack with no layer, so the calculation doesn't show which way it moves a threshold.", "threshold_shift_of_all_cells_V": {"mean": -0.236, "standard_error": 0.079, "cells": 126, "mean_from_the_stack_with_no_layer": 0.022}, "r2SCAN": {"vacuum_step_hafnia_less_silica_eV": -3.077, "slab_gap_eV": 0.352, "highest_filled_state_shares": {"Si": 0.06, "O": 0.94, "Hf": 0.0, "Mo": 0.0, "In": 0.0}, "lowest_empty_state_shares": {"Si": 0.0, "O": 0.38, "Hf": 0.03, "Mo": 0.58, "In": 0.0}, "threshold_shift_V": 1.598, "largest_force_left_eV_per_angstrom": 0.183, "dopants": {"In": {"effective_coordination_number": 4.72, "oxygen_bond_angstrom": 2.12, "share_of_its_oxygens_on_Si": 0.31, "share_of_its_oxygens_on_Hf": 0.38}, "Mo": {"effective_coordination_number": 3.94, "oxygen_bond_angstrom": 1.775, "share_of_its_oxygens_on_Si": 0.12, "share_of_its_oxygens_on_Hf": 0.44}}, "Si_O_Si_bridges": 44, "oxygens_on_one_Si": 9, "O_O_bonds": 0}, "structure_from_the_learned_potentials": {"cell_angstrom": [10.5, 10.5, 30.0], "elements": "Si O Si O O O O O O Si O O Si O O O Si O O O Si O O O Si O O O O O Si O Si Si Si Si Si Si O O O O O Si Si O O O Si O O Si O Si Si O O Si O Si O O O O Si O O O O O Si O O Hf O O O O O O O O Hf Hf O Hf O O Hf O O O O O O O O O Hf Hf Hf Hf Hf Hf Hf O Hf O O O O O Hf Hf Hf Hf O O O Hf O O O Hf O O O Hf O O O O O Hf Hf O O O O Hf O Hf O O O O O O O Mo In O Mo O In O O O O O Mo O In O In O Mo O O O", "tags": "00101001100001000111111100000101000011100011011011010110011001000110111021122122111211212121211222121211122111121121221122221122221212211212122111111111111111111111111111", "positions_angstrom": [[4.132, 8.754, 5.961], [2.688, 8.373, 5.259], [9.713, 9.371, 13.17], [7.721, 10.191, 6.322], [8.932, 8.132, 12.514], [3.812, 10.216, 6.568], [1.936, 1.716, 6.079], [3.725, 3.086, 10.125], [2.719, 8.968, 11.935], [5.612, 3.394, 6.672], [0.353, 2.418, 8.169], [10.269, 0.332, 6.675], [8.254, 7.881, 8.496], [8.816, 2.354, 10.361], [8.756, 3.938, 7.931], [3.432, 5.638, 8.379], [9.342, 2.672, 8.762], [2.204, 0.942, 10.926], [1.557, 4.826, 11.79], [4.682, 0.65, 10.193], [3.988, 8.145, 11.344], [5.308, 5.203, 10.441], [6.239, 2.919, 10.734], [1.298, 6.404, 9.896], [0.407, 1.832, 6.63], [3.043, 1.366, 8.348], [9.001, 9.326, 8.479], [4.945, 4.82, 6.249], [0.233, 7.231, 5.58], [0.257, 10.022, 12.063], [9.237, 6.753, 6.019], [3.556, 7.815, 9.822], [8.638, 3.799, 6.304], [2.546, 6.866, 9.004], [3.883, 5.871, 6.824], [1.753, 7.31, 6.106], [0.394, 5.247, 10.594], [5.442, 0.126, 11.515], [5.36, 9.019, 11.426], [9.83, 2.774, 5.803], [2.514, 5.866, 5.929], [5.71, 3.415, 8.277], [5.234, 1.862, 14.79], [1.853, 10.326, 12.069], [7.04, 8.724, 6.103], [5.366, 4.654, 13.175], [8.608, 10.44, 13.674], [8.46, 1.379, 8.284], [5.207, 3.712, 9.811], [6.978, 0.624, 11.496], [4.424, 7.41, 6.849], [8.44, 6.955, 11.512], [5.634, 8.903, 5.298], [5.562, 5.716, 11.989], [7.527, 2.156, 11.25], [9.16, 6.843, 7.642], [8.917, 5.226, 5.591], [3.349, 1.515, 9.907], [8.051, 7.444, 10.015], [3.354, 1.25, 6.78], [6.888, 8.104, 7.624], [10.416, 4.035, 9.773], [7.098, 3.296, 6.007], [4.581, 2.198, 6.268], [8.854, 0.055, 7.434], [0.34, 1.782, 15.241], [4.588, 0.574, 12.839], [1.863, 7.658, 7.726], [7.084, 6.305, 12.11], [4.378, 6.828, 12.188], [3.723, 1.329, 14.043], [8.114, 7.74, 5.356], [9.208, 1.465, 24.687], [1.159, 10.453, 15.55], [7.821, 5.096, 21.163], [6.399, 1.463, 24.737], [9.208, 4.967, 24.684], [5.721, 1.428, 17.496], [1.469, 3.214, 22.925], [3.964, 8.464, 24.688], [3.175, 10.381, 19.04], [8.653, 2.622, 18.551], [8.858, 9.028, 17.411], [0.003, 10.212, 24.314], [2.563, 8.491, 20.93], [4.516, 3.509, 20.617], [3.959, 1.47, 24.683], [5.252, 7.131, 16.32], [7.836, 1.465, 23.214], [3.018, 1.448, 21.182], [4.0, 6.713, 22.728], [10.0, 8.601, 19.233], [9.214, 8.466, 24.688], [4.51, 9.757, 16.644], [7.929, 8.442, 21.09], [3.956, 4.968, 24.688], [6.398, 4.963, 24.738], [3.994, 3.221, 22.728], [3.698, 1.201, 17.544], [5.253, 6.714, 24.314], [6.852, 6.776, 20.517], [2.587, 4.965, 23.212], [6.938, 1.512, 19.071], [8.872, 3.446, 20.474], [3.554, 6.678, 20.417], [6.719, 3.214, 22.924], [0.006, 6.714, 24.309], [0.331, 2.533, 12.635], [0.405, 4.442, 17.311], [8.322, 1.437, 20.953], [8.019, 10.232, 18.874], [9.245, 3.213, 22.73], [1.486, 8.942, 19.163], [1.656, 1.876, 19.765], [7.836, 4.965, 23.214], [4.278, 9.979, 20.724], [9.248, 10.213, 22.73], [1.149, 4.965, 24.735], [0.613, 0.134, 20.111], [9.15, 10.011, 20.562], [1.148, 1.463, 24.741], [6.405, 8.466, 24.739], [6.722, 10.213, 22.922], [5.248, 3.215, 24.312], [3.581, 2.71, 19.018], [6.413, 3.19, 20.017], [6.724, 6.716, 22.927], [5.256, 10.213, 24.312], [1.472, 10.215, 22.926], [3.998, 10.211, 22.731], [9.695, 7.08, 17.06], [9.248, 6.716, 22.728], [2.935, 7.735, 15.267], [2.591, 8.466, 23.214], [2.585, 1.465, 23.214], [2.892, 4.871, 21.023], [3.577, 7.464, 18.442], [1.475, 6.716, 22.92], [5.213, 5.512, 20.36], [10.499, 3.213, 24.314], [7.175, 5.044, 15.821], [7.84, 8.465, 23.215], [1.155, 8.463, 24.737], [9.325, 5.312, 19.288], [7.102, 6.712, 18.488], [1.886, 9.147, 17.152], [9.686, 5.939, 11.447], [7.352, 9.321, 16.247], [5.673, 0.678, 20.339], [1.543, 3.674, 13.165], [9.272, 1.837, 13.856], [0.951, 4.509, 14.506], [6.237, 5.842, 17.078], [5.153, 4.675, 17.635], [10.036, 2.317, 17.054], [0.191, 9.114, 14.472], [3.136, 2.807, 13.569], [2.215, 0.398, 13.589], [7.82, 2.803, 12.751], [3.074, 1.026, 15.621], [3.664, 8.207, 16.717], [5.18, 8.111, 20.613], [6.539, 3.503, 14.308], [7.968, 2.269, 15.507], [6.662, 0.59, 15.65], [1.566, 1.633, 17.759], [10.496, 5.912, 18.165], [1.36, 6.708, 19.104], [10.026, 10.471, 16.889], [0.303, 3.171, 20.236]]}, "structure_after_r2SCAN": {"cell_angstrom": [10.5, 10.5, 30.0], "elements": "Si O Si O O O O O O Si O O Si O O O Si O O O Si O O O Si O O O O O Si O Si Si Si Si Si Si O O O O O Si Si O O O Si O O Si O Si Si O O Si O Si O O O O Si O O O O O Si O O Hf O O O O O O O O Hf Hf O Hf O O Hf O O O O O O O O O Hf Hf Hf Hf Hf Hf Hf O Hf O O O O O Hf Hf Hf Hf O O O Hf O O O Hf O O O Hf O O O O O Hf Hf O O O O Hf O Hf O O O O O O O Mo In O Mo O In O O O O O Mo O In O In O Mo O O O", "tags": "00101001100001000111111100000101000011100011011011010110011001000110111021122122111211212121211222121211122111121121221122221122221212211212122111111111111111111111111111", "positions_angstrom": [[4.132, 8.754, 5.961], [2.688, 8.373, 5.259], [9.833, 9.339, 13.234], [7.721, 10.191, 6.322], [8.995, 8.159, 12.555], [3.812, 10.216, 6.568], [1.936, 1.716, 6.079], [3.827, 3.025, 10.189], [2.823, 8.896, 11.933], [5.612, 3.394, 6.672], [0.353, 2.418, 8.169], [10.269, 0.332, 6.675], [8.254, 7.881, 8.496], [8.962, 2.299, 10.364], [8.756, 3.938, 7.931], [3.432, 5.638, 8.379], [9.342, 2.672, 8.762], [2.339, 0.861, 10.918], [1.781, 4.879, 11.697], [4.8, 0.608, 10.09], [4.08, 8.082, 11.293], [5.421, 5.163, 10.454], [6.354, 2.871, 10.706], [1.292, 6.504, 9.925], [0.407, 1.832, 6.63], [3.043, 1.366, 8.348], [9.001, 9.326, 8.479], [4.945, 4.82, 6.249], [0.233, 7.231, 5.58], [0.376, 10.041, 12.156], [9.237, 6.753, 6.019], [3.61, 7.781, 9.791], [8.638, 3.799, 6.304], [2.546, 6.866, 9.004], [3.883, 5.871, 6.824], [1.753, 7.31, 6.106], [0.472, 5.294, 10.624], [5.583, 0.014, 11.365], [5.482, 8.914, 11.255], [9.83, 2.774, 5.803], [2.514, 5.866, 5.929], [5.71, 3.415, 8.277], [5.608, 1.715, 14.564], [1.992, 10.27, 12.07], [7.04, 8.724, 6.103], [5.49, 4.641, 13.175], [8.736, 10.486, 13.681], [8.46, 1.379, 8.284], [5.289, 3.678, 9.82], [7.113, 0.537, 11.394], [4.424, 7.41, 6.849], [8.543, 6.963, 11.533], [5.634, 8.903, 5.298], [5.677, 5.703, 11.984], [7.633, 2.079, 11.182], [9.16, 6.843, 7.642], [8.917, 5.226, 5.591], [3.446, 1.468, 9.879], [8.151, 7.431, 10.035], [3.354, 1.25, 6.78], [6.888, 8.104, 7.624], [10.457, 4.106, 9.804], [7.098, 3.296, 6.007], [4.581, 2.198, 6.268], [8.854, 0.055, 7.434], [0.593, 1.732, 15.087], [4.762, 0.373, 12.728], [1.863, 7.658, 7.726], [7.188, 6.302, 12.132], [4.474, 6.794, 12.181], [4.027, 1.218, 13.923], [8.114, 7.74, 5.356], [9.465, 1.069, 24.529], [1.428, 10.481, 15.53], [8.027, 4.65, 21.003], [6.656, 1.066, 24.58], [9.466, 4.571, 24.527], [6.076, 1.088, 17.253], [1.726, 2.818, 22.768], [4.221, 8.067, 24.53], [3.356, 10.001, 18.919], [8.789, 2.351, 18.446], [9.171, 8.839, 17.121], [0.26, 9.816, 24.156], [2.783, 8.073, 20.825], [4.607, 3.087, 20.461], [4.216, 1.074, 24.525], [5.09, 6.542, 16.282], [8.093, 1.068, 23.056], [3.302, 1.133, 20.987], [4.257, 6.317, 22.571], [10.237, 8.237, 18.98], [9.472, 8.07, 24.53], [4.716, 9.354, 16.597], [8.185, 8.02, 20.917], [4.213, 4.571, 24.531], [6.655, 4.567, 24.581], [4.251, 2.825, 22.57], [4.09, 0.798, 17.41], [5.51, 6.318, 24.156], [7.075, 6.351, 20.365], [2.845, 4.569, 23.054], [7.166, 1.129, 18.91], [9.197, 3.047, 20.335], [3.808, 6.294, 20.261], [6.976, 2.818, 22.767], [0.263, 6.318, 24.152], [0.663, 2.628, 12.538], [0.473, 4.125, 17.063], [8.582, 1.048, 20.789], [8.327, 9.899, 18.673], [9.502, 2.817, 22.573], [1.749, 8.475, 19.0], [1.903, 1.356, 19.475], [8.093, 4.568, 23.056], [4.489, 9.536, 20.554], [9.505, 9.816, 22.572], [1.406, 4.569, 24.578], [0.871, -0.323, 19.988], [9.39, 9.59, 20.357], [1.406, 1.067, 24.584], [6.662, 8.07, 24.582], [6.979, 9.817, 22.764], [5.505, 2.818, 24.154], [3.773, 2.304, 18.795], [6.442, 2.61, 20.009], [6.981, 6.319, 22.77], [5.513, 9.816, 24.154], [1.729, 9.818, 22.768], [4.256, 9.815, 22.573], [9.814, 6.782, 16.841], [9.506, 6.32, 22.57], [3.183, 7.711, 14.924], [2.848, 8.069, 23.056], [2.842, 1.069, 23.057], [3.08, 4.519, 20.891], [3.611, 7.244, 18.38], [1.732, 6.32, 22.762], [5.423, 5.092, 20.124], [10.756, 2.817, 24.156], [7.434, 4.997, 15.6], [8.098, 8.068, 23.057], [1.412, 8.067, 24.579], [9.467, 4.956, 19.11], [7.238, 6.394, 18.326], [2.011, 8.774, 16.976], [9.808, 5.965, 11.567], [7.609, 9.127, 16.042], [5.99, -0.041, 19.977], [1.951, 3.707, 13.039], [9.604, 1.857, 13.612], [1.484, 4.525, 14.431], [6.416, 5.506, 16.94], [5.666, 4.092, 17.477], [9.992, 2.175, 16.787], [0.263, 9.094, 14.559], [3.476, 2.693, 13.412], [2.409, 0.344, 13.565], [7.987, 2.711, 12.674], [3.492, 0.851, 15.502], [3.74, 7.909, 16.504], [5.407, 7.667, 20.511], [6.741, 3.45, 14.18], [8.316, 2.228, 15.371], [7.141, 0.424, 15.255], [1.872, 1.099, 17.472], [10.583, 5.597, 17.944], [1.469, 6.271, 18.886], [10.172, 10.458, 16.758], [0.587, 2.708, 19.977]]}, "run_times": ["melt and quench of 2 cells with the learned potential PET-MAD, 64 runs (170 atoms): 1,964 to 9,350 s each on 4 vCPUs (AMD EPYC, Intel Xeon).", "r²SCAN relaxation, 128 runs (170 atoms): 116 to 1,309 s each on 16 vCPUs (AMD EPYC, Intel Xeon).", "HSE06 single point, 4 runs (170 atoms): 805 to 995 s each on 16 vCPUs (Intel Xeon)."]}